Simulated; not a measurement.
{"formula": "La3Ni4Zn2", "space_group": "C2/m", "property": "optical response and colour of a metal", "method": {"name": "r²SCAN", "program": "dft", "known_error": "In our tests on 21 metals, its reflectance near 633 nm missed the measured one by 4 percentage points in the median, but by 19 to 28 in copper, TiN and AuAl₂, and in an earlier test by 38 in VN."}, "notes": ["The spectrum is that of independent particles, without local fields or spin–orbit coupling. The free electrons' damping isn't calculated, but taken as 0.1 eV. The transitions between bands are smeared by 0.1 eV, and their lifetimes, which would smooth peaks and dips, are left out.", "A reflectance is a flat surface's at normal incidence, and the colour is that of its mirror reflection in daylight. They and ε are means over polarisations. The film is free-standing and has that mean ε, and the sunlight is AM1.5G. The sphere is far smaller than the wavelength, and a value for a range is a mean over photon energy.", "r²SCAN misplaces the f levels of La, so the transitions from or to them are unreliable.", "The lowest plasmon is taken as the first energy at which ε₁ rises through zero with an ε₂ under 2, or under 5 if that zero is sharp. The strongest peak of energy loss can lie far higher. Over 8 eV ε₁ often grazes zero, so the plasmon can be many eV wide, and another zero could have counted. Its energy hasn't been tested against measurement."], "values": {"unscreened_plasma_energy_of_free_electrons_eV": 2.77, "least_unscreened_plasma_energy_over_polarisations_eV": 2.35, "polarisation_of_plasmon_and_onset": "in the direction in which the crystal conducts best", "lowest_plasmon_eV": 12.24, "interband_onset_eV": null, "reflectance_percent": {"450 nm": 55, "550 nm": 56, "633 nm": 55, "650 nm": 56}, "permittivity_at_633_nm": {"ε1": -0.46, "ε2": 20}, "interband_ε2": {"0.5 eV": 78, "0.75 eV": 61, "1 eV": 37, "1.25 eV": 30, "1.5 eV": 24, "2 eV": 20, "3 eV": 14, "5 eV": 5.1}, "plasmonic_quality_−ε1/ε2_at_633_nm": 0.02, "colour_CIELAB": {"L*": 79, "a*": 0, "b*": 0, "C*": 1}, "sunlight_absorbed_by_an_opaque_piece_percent": 40, "daylight_through_a_10_nm_film_percent": 22, "width_of_hyperbolic_range_eV": 0.0, "absorption_of_a_small_sphere_in_water_um2_per_um3": {"400 to 700 nm": 15, "700 to 1350 nm": 5.1}, "mean_interband_ε2_from_800_to_2500_nm": 44}, "structure": {"cell": {"a": 9.894, "b": 4.239, "c": 8.382, "beta": 98.22}, "sites": [["La", "2a", 0, 0, 0], ["La", "4i", 0.3756, 0, 0.6214], ["Ni", "4i", 0.0864, 0, 0.6402], ["Ni", "4i", 0.2582, 0, 0.9133], ["Zn", "4i", 0.3204, 0, 0.2119]], "relaxed_in": "r²SCAN", "starting_structure": "a calculated one from the Open Quantum Materials Database"}, "ground_state": {"method": "r²SCAN", "program": "dft", "energy_above_hull_meV_per_atom": 0, "magnetic_order": "none"}, "notes_on_the_results": {"notes": ["The free electrons' plasma energy is 2.77 eV (3.3 along b, 2.6 at 30° from c and 2.4 at 39° from a). The plasmon is given for light polarised in the direction in which the crystal conducts best. With the transitions between bands, the lowest plasmon lies at 12.24 eV, where that polarisation's ε₁ rises through zero and ε₂, with the free electrons' part, is 0.82.", "For light polarised in the direction in which the crystal conducts best, the ε₂ of the transitions between bands is already over 1 at 0.3 eV, the lowest energy that is looked at, so no onset is given. A clear window, in which it stays under 1 just above the plasmon, is looked for only where the plasmon lies under 5 eV.", "At 633 nm, by axis, ε is −3.9 + 19i at 31° from c, −3.2 + 18i along b and 5.7 + 24i at 22° from a. Depending on the polarisation, the reflectance runs from 53 to 57%, a contrast of 4 points.", "The absorption of a small sphere of it in water has no strong, clear peak between 0.5 and 5 eV, but rises to 105 μm² per μm³ by 5 eV. The sphere's plasmon needs ε₁ near −3.5 and a small ε₂.", "From 0.73 eV to 2.29 eV, ε₁ is negative for one polarisation and positive for another, and that is the widest of several such stretches. But to count as hyperbolic it has to be larger in size than ε₂ in both, and no such range is 0.05 eV wide. Within that stretch it comes nearest at 1.75 eV, where ε is −5.3 + 18i along b and 6.8 + 23i at 19° from a."]}, "run_times": {"this_property": ["r²SCAN single point with independent-particle optics (9 atoms, 384 k-points, 192-point k-mesh for the optics, 173 bands, k·p interpolation between the k-points): 3.1 min on 4 vCPUs (AMD EPYC)."]}}